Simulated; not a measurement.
{"material": "amorphous Hf₀.₉Al₀.₁O₁.₆₇N₀.₁₉ on GaN", "family": "amorphous insulators on GaN and silicon carbide", "design": {"channel": "GaN", "host": "Hf", "guest": "Al", "share": 0.1, "nitrogen": 0.1}, "what": "one periodic stack of partly crystallised Hf₀.₉Al₀.₁O₁.₆₇N₀.₁₉ and GaN(0001), with two interfaces", "formula": "Al4Ga120Hf34H18N128O71", "method": "Quenched from the melt with the learned potential PET-MAD, and partly relaxed in r²SCAN with the channel's inner planes held. The barriers use this stack's line-up, HSE06 edges for the channel, and dielectric-dependent PBE0 edges for the vibrating glass. The channel is two mirrored halves, whose backs are capped with hydrogen and face each other across a gap.", "check_against_measurements": {"summary": "Barriers for holes were compared with 18 photoemission values from three groups, mostly of simple oxides on GaN. A change of insulator within one group's values was 0.63 eV off, against 1.03 eV for predicting no change, but among the metal oxides alone it was hardly better than predicting no change. Barriers for electrons failed the same check (1.6 eV off, no better than no change), and oxynitrides, the interface's own dipole and the other properties are unchecked.", "properties": {"barrier for holes": {"bar": "missed, with an error in a change of 0.63 eV, where 0.5 was allowed and predicting no change gives 1.03", "least_change_taken_as_resolved": "0.65 eV"}}, "failed": {"barrier for electrons": "an error in a change of 1.63 eV, against a bar of 0.50 and 1.60 for predicting no change"}}, "known_limit": "Against 12 measured cases on GaN and SiC, ten of this method's conduction edges were within about 0.8 eV, as often high as low. MgO's was about 3 eV too low, and that of an oxide of Al and Ti 1.5 eV too high. So a change in the barrier for electrons between insulators was no better than predicting none.", "caveats": ["By our own rule, a cell is partly crystallised if its cations' strongest Bragg peak is over half a perfect crystal's. Glassy ones have 0.15 to 0.4 of it, and some lie between.", "The hybrid's gaps of these glasses can miss those of real films by about 2 eV either way. Silica's is 9.9 eV against a measured 8.9 (Afanas'ev and Stesmans, 2000), and MgO's barriers on GaN are 2.3 eV for holes and 0.1 for electrons, against a measured 1.2 and 2.8 (Supardan and colleagues, 2019)."], "against_photoemission": "This very pair wasn't compared. In the check's HfO₂ on GaN, the barrier for holes is 0.31 eV above the median of 2 series of measurements (whose values span 1.3 eV). Nitrogen moves the valence edge, and this design may miss by another amount.", "quench_ps": 13.8, "partly_crystallised": true, "strongest_bragg_peak_of_the_cations": 0.508, "barriers_ev": {"electrons": 1.58, "holes": 0.78}, "r2scan_gap_at_one_k_point_ev": 2.047, "largest_force_left_ev_angstrom": 0.065, "structure_from_learned_potential": {"lattice_angstrom": [[9.567, 5.524, 0.0], [-9.567, 5.524, 0.0], [0.0, 0.0, 44.242]], "sites_fractional": [["Ga", 0.9943, 0.4954, 0.6304], ["Ga", 0.1543, 0.8294, 0.6342], ["Ga", 0.995, 0.0011, 0.6336], ["Ga", 0.1624, 0.3326, 0.6344], ["Ga", 0.3244, 0.6691, 0.6353], ["Ga", 0.3309, 0.1672, 0.635], ["Ga", 0.4909, 0.4975, 0.6341], ["Ga", 0.6562, 0.831, 0.6354], ["Ga", 0.4962, 0.9996, 0.6342], ["Ga", 0.6673, 0.3317, 0.6352], ["Ga", 0.8262, 0.6674, 0.6353], ["Ga", 0.8278, 0.166, 0.6313], ["N", 0.1596, 0.6668, 0.619], ["N", 0.3252, 0.997, 0.6213], ["N", 0.1644, 0.1646, 0.6197], ["N", 0.3286, 0.5042, 0.6201], ["N", 0.4922, 0.8321, 0.6197], ["N", 0.4992, 0.3337, 0.6206], ["N", 0.6589, 0.6646, 0.6205], ["N", 0.8258, 0.9962, 0.6195], ["N", 0.6605, 0.165, 0.6186], ["N", 0.8278, 0.5016, 0.6202], ["N", 0.9914, 0.8323, 0.6195], ["N", 0.997, 0.3299, 0.6181], ["Ga", 0.1668, 0.6673, 0.5751], ["Ga", 0.3322, 0.9996, 0.5762], ["Ga", 0.1666, 0.1662, 0.5757], ["Ga", 0.333, 0.5011, 0.5758], ["Ga", 0.4991, 0.833, 0.5757], ["Ga", 0.5002, 0.3333, 0.576], ["Ga", 0.6657, 0.6665, 0.576], ["Ga", 0.8321, 0.9987, 0.5755], ["Ga", 0.6657, 0.1665, 0.575], ["Ga", 0.8317, 0.5003, 0.5756], ["Ga", 0.9987, 0.8331, 0.5755], ["Ga", 0.0005, 0.3326, 0.5746], ["N", 0.0, 0.5, 0.561], ["N", 0.1667, 0.8333, 0.561], ["N", 0.0, 0.0, 0.561], ["N", 0.1667, 0.3333, 0.561], ["N", 0.3333, 0.6667, 0.561], ["N", 0.3333, 0.1667, 0.561], ["N", 0.5, 0.5, 0.561], ["N", 0.6667, 0.8333, 0.561], ["N", 0.5, 0.0, 0.561], ["N", 0.6667, 0.3333, 0.561], ["N", 0.8333, 0.6667, 0.561], ["N", 0.8333, 0.1667, 0.561], ["Ga", 0.0, 0.5, 0.5168], ["Ga", 0.1667, 0.8333, 0.5168], ["Ga", 0.0, 0.0, 0.5168], ["Ga", 0.1667, 0.3333, 0.5168], ["Ga", 0.3333, 0.6667, 0.5168], ["Ga", 0.3333, 0.1667, 0.5168], ["Ga", 0.5, 0.5, 0.5168], ["Ga", 0.6667, 0.8333, 0.5168], ["Ga", 0.5, 0.0, 0.5168], ["Ga", 0.6667, 0.3333, 0.5168], ["Ga", 0.8333, 0.6667, 0.5168], ["Ga", 0.8333, 0.1667, 0.5168], ["N", 0.1667, 0.6667, 0.5023], ["N", 0.3333, 1.0, 0.5023], ["N", 0.1667, 0.1667, 0.5023], ["N", 0.3333, 0.5, 0.5023], ["N", 0.5, 0.8333, 0.5023], ["N", 0.5, 0.3333, 0.5023], ["N", 0.6667, 0.6667, 0.5023], ["N", 0.8333, 1.0, 0.5023], ["N", 0.6667, 0.1667, 0.5023], ["N", 0.8333, 0.5, 0.5023], ["N", 0.0, 0.8333, 0.5023], ["N", 1.0, 0.3333, 0.5023], ["Ga", 0.1667, 0.6667, 0.4581], ["Ga", 0.3333, 1.0, 0.4581], ["Ga", 0.1667, 0.1667, 0.4581], ["Ga", 0.3333, 0.5, 0.4581], ["Ga", 0.5, 0.8333, 0.4581], ["Ga", 0.5, 0.3333, 0.4581], ["Ga", 0.6667, 0.6667, 0.4581], ["Ga", 0.8333, 1.0, 0.4581], ["Ga", 0.6667, 0.1667, 0.4581], ["Ga", 0.8333, 0.5, 0.4581], ["Ga", 0.0, 0.8333, 0.4581], ["Ga", 1.0, 0.3333, 0.4581], ["N", 0.0, 0.5, 0.4436], ["N", 0.1667, 0.8333, 0.4436], ["N", 0.0, 0.0, 0.4436], ["N", 0.1667, 0.3333, 0.4436], ["N", 0.3333, 0.6667, 0.4436], ["N", 0.3333, 0.1667, 0.4436], ["N", 0.5, 0.5, 0.4436], ["N", 0.6667, 0.8333, 0.4436], ["N", 0.5, 0.0, 0.4436], ["N", 0.6667, 0.3333, 0.4436], ["N", 0.8333, 0.6667, 0.4436], ["N", 0.8333, 0.1667, 0.4436], ["Ga", 0.0, 0.5, 0.3994], ["Ga", 0.1667, 0.8333, 0.3994], ["Ga", 0.0, 0.0, 0.3994], ["Ga", 0.1667, 0.3333, 0.3994], ["Ga", 0.3333, 0.6667, 0.3994], ["Ga", 0.3333, 0.1667, 0.3994], ["Ga", 0.5, 0.5, 0.3994], ["Ga", 0.6667, 0.8333, 0.3994], ["Ga", 0.5, 0.0, 0.3994], ["Ga", 0.6667, 0.3333, 0.3994], ["Ga", 0.8333, 0.6667, 0.3994], ["Ga", 0.8333, 0.1667, 0.3994], ["N", 0.1667, 0.6667, 0.3849], ["N", 0.3333, 1.0, 0.3849], ["N", 0.1667, 0.1667, 0.3849], ["N", 0.3333, 0.5, 0.3849], ["N", 0.5, 0.8333, 0.3849], ["N", 0.5, 0.3333, 0.3849], ["N", 0.6667, 0.6667, 0.3849], ["N", 0.8333, 1.0, 0.3849], ["N", 0.6667, 0.1667, 0.3849], ["N", 0.8333, 0.5, 0.3849], ["N", 0.0, 0.8333, 0.3849], ["N", 1.0, 0.3333, 0.3849], ["H", 0.3333, 1.0, 0.3619], ["H", 0.1667, 0.1667, 0.3619], ["H", 0.3333, 0.5, 0.3619], ["H", 0.5, 0.8333, 0.3619], ["H", 0.6667, 0.6667, 0.3619], ["H", 0.6667, 0.1667, 0.3619], ["H", 0.8333, 0.5, 0.3619], ["H", 0.0, 0.8333, 0.3619], ["H", 1.0, 0.3333, 0.3619], ["Ga", 0.0004, 0.5046, 0.9986], ["Ga", 0.163, 0.8323, 0.9993], ["Ga", 0.9996, 0.999, 0.9999], ["Ga", 0.1665, 0.3281, 0.9985], ["Ga", 0.3339, 0.6643, 0.0001], ["Ga", 0.3311, 0.1649, 0.0014], ["Ga", 0.4996, 0.5002, 0.9989], ["Ga", 0.6691, 0.8388, 0.999], ["Ga", 0.5012, 0.0027, 0.0039], ["Ga", 0.6667, 0.3316, 0.0009], ["Ga", 0.8293, 0.6646, 0.0008], ["Ga", 0.8345, 0.1671, 0.0001], ["N", 0.1682, 0.6666, 0.0136], ["N", 0.33, 0.9977, 0.015], ["N", 0.1666, 0.1659, 0.0153], ["N", 0.3317, 0.4969, 0.0138], ["N", 0.4999, 0.832, 0.0144], ["N", 0.5, 0.3337, 0.0139], ["N", 0.6636, 0.6694, 0.0136], ["N", 0.8324, 0.0013, 0.0149], ["N", 0.6703, 0.1682, 0.0159], ["N", 0.8323, 0.4989, 0.0148], ["N", 0.9963, 0.8311, 0.0149], ["N", 0.0025, 0.3362, 0.0126], ["Ga", 0.1666, 0.6666, 0.0582], ["Ga", 0.332, 0.9992, 0.0591], ["Ga", 0.1663, 0.1667, 0.0589], ["Ga", 0.3328, 0.4992, 0.0582], ["Ga", 0.5004, 0.8324, 0.0588], ["Ga", 0.5, 0.3337, 0.0585], ["Ga", 0.6662, 0.6672, 0.0582], ["Ga", 0.8331, 1.0, 0.0587], ["Ga", 0.6681, 0.1675, 0.0595], ["Ga", 0.8335, 0.4999, 0.0587], ["Ga", 0.9997, 0.8333, 0.0586], ["Ga", 0.0008, 0.3341, 0.0578], ["N", 0.0, 0.5, 0.0732], ["N", 0.1667, 0.8333, 0.0732], ["N", 0.0, 0.0, 0.0732], ["N", 0.1667, 0.3333, 0.0732], ["N", 0.3333, 0.6667, 0.0732], ["N", 0.3333, 0.1667, 0.0732], ["N", 0.5, 0.5, 0.0732], ["N", 0.6667, 0.8333, 0.0732], ["N", 0.5, 0.0, 0.0732], ["N", 0.6667, 0.3333, 0.0732], ["N", 0.8333, 0.6667, 0.0732], ["N", 0.8333, 0.1667, 0.0732], ["Ga", 0.0, 0.5, 0.1174], ["Ga", 0.1667, 0.8333, 0.1174], ["Ga", 0.0, 0.0, 0.1174], ["Ga", 0.1667, 0.3333, 0.1174], ["Ga", 0.3333, 0.6667, 0.1174], ["Ga", 0.3333, 0.1667, 0.1174], ["Ga", 0.5, 0.5, 0.1174], ["Ga", 0.6667, 0.8333, 0.1174], ["Ga", 0.5, 0.0, 0.1174], ["Ga", 0.6667, 0.3333, 0.1174], ["Ga", 0.8333, 0.6667, 0.1174], ["Ga", 0.8333, 0.1667, 0.1174], ["N", 0.1667, 0.6667, 0.1319], ["N", 0.3333, 1.0, 0.1319], ["N", 0.1667, 0.1667, 0.1319], ["N", 0.3333, 0.5, 0.1319], ["N", 0.5, 0.8333, 0.1319], ["N", 0.5, 0.3333, 0.1319], ["N", 0.6667, 0.6667, 0.1319], ["N", 0.8333, 1.0, 0.1319], ["N", 0.6667, 0.1667, 0.1319], ["N", 0.8333, 0.5, 0.1319], ["N", 0.0, 0.8333, 0.1319], ["N", 1.0, 0.3333, 0.1319], ["Ga", 0.1667, 0.6667, 0.1761], ["Ga", 0.3333, 1.0, 0.1761], ["Ga", 0.1667, 0.1667, 0.1761], ["Ga", 0.3333, 0.5, 0.1761], ["Ga", 0.5, 0.8333, 0.1761], ["Ga", 0.5, 0.3333, 0.1761], ["Ga", 0.6667, 0.6667, 0.1761], ["Ga", 0.8333, 1.0, 0.1761], ["Ga", 0.6667, 0.1667, 0.1761], ["Ga", 0.8333, 0.5, 0.1761], ["Ga", 0.0, 0.8333, 0.1761], ["Ga", 1.0, 0.3333, 0.1761], ["N", 0.0, 0.5, 0.1906], ["N", 0.1667, 0.8333, 0.1906], ["N", 0.0, 0.0, 0.1906], ["N", 0.1667, 0.3333, 0.1906], ["N", 0.3333, 0.6667, 0.1906], ["N", 0.3333, 0.1667, 0.1906], ["N", 0.5, 0.5, 0.1906], ["N", 0.6667, 0.8333, 0.1906], ["N", 0.5, 0.0, 0.1906], ["N", 0.6667, 0.3333, 0.1906], ["N", 0.8333, 0.6667, 0.1906], ["N", 0.8333, 0.1667, 0.1906], ["Ga", 0.0, 0.5, 0.2348], ["Ga", 0.1667, 0.8333, 0.2348], ["Ga", 0.0, 0.0, 0.2348], ["Ga", 0.1667, 0.3333, 0.2348], ["Ga", 0.3333, 0.6667, 0.2348], ["Ga", 0.3333, 0.1667, 0.2348], ["Ga", 0.5, 0.5, 0.2348], ["Ga", 0.6667, 0.8333, 0.2348], ["Ga", 0.5, 0.0, 0.2348], ["Ga", 0.6667, 0.3333, 0.2348], ["Ga", 0.8333, 0.6667, 0.2348], ["Ga", 0.8333, 0.1667, 0.2348], ["N", 0.1667, 0.6667, 0.2493], ["N", 0.3333, 1.0, 0.2493], ["N", 0.1667, 0.1667, 0.2493], ["N", 0.3333, 0.5, 0.2493], ["N", 0.5, 0.8333, 0.2493], ["N", 0.5, 0.3333, 0.2493], ["N", 0.6667, 0.6667, 0.2493], ["N", 0.8333, 1.0, 0.2493], ["N", 0.6667, 0.1667, 0.2493], ["N", 0.8333, 0.5, 0.2493], ["N", 0.0, 0.8333, 0.2493], ["N", 1.0, 0.3333, 0.2493], ["H", 0.3333, 1.0, 0.2723], ["H", 0.1667, 0.1667, 0.2723], ["H", 0.3333, 0.5, 0.2723], ["H", 0.5, 0.8333, 0.2723], ["H", 0.6667, 0.6667, 0.2723], ["H", 0.6667, 0.1667, 0.2723], ["H", 0.8333, 0.5, 0.2723], ["H", 0.0, 0.8333, 0.2723], ["H", 1.0, 0.3333, 0.2723], ["Hf", 0.1043, 0.6397, 0.6995], ["Hf", 0.8912, 0.8075, 0.7641], ["O", 0.9582, 0.347, 0.8975], ["O", 0.7416, 0.8053, 0.7926], ["Hf", 0.6542, 0.5478, 0.9246], ["O", 0.9745, 0.9827, 0.6756], ["Hf", 0.7541, 0.9775, 0.8178], ["Hf", 0.7203, 0.3707, 0.8704], ["Hf", 0.1565, 0.5528, 0.765], ["O", 0.4457, 0.0061, 0.7969], ["O", 0.9181, 0.0555, 0.903], ["O", 0.8111, 0.602, 0.7889], ["O", 0.1843, 0.3275, 0.6741], ["O", 0.2729, 0.0851, 0.7827], ["O", 0.3618, 0.6677, 0.9575], ["O", 0.3117, 0.115, 0.9006], ["Hf", 0.8773, 0.3271, 0.7043], ["O", 0.5122, 0.5284, 0.8], ["O", 0.7692, 0.1366, 0.8538], ["O", 0.5082, 0.0126, 0.9624], ["O", 0.6792, 0.8836, 0.9558], ["O", 0.8884, 0.5192, 0.7222], ["O", 0.3638, 0.1975, 0.6775], ["O", 0.7053, 0.2456, 0.7329], ["Hf", 0.2958, 0.4415, 0.8199], ["O", 0.2111, 0.7555, 0.7869], ["Hf", 0.4541, 0.1878, 0.8097], ["O", 0.5694, 0.8996, 0.8388], ["Hf", 0.7187, 0.4438, 0.751], ["O", 0.0445, 0.8447, 0.7948], ["N", 0.3048, 0.2564, 0.8295], ["O", 0.8122, 0.6866, 0.678], ["O", 0.0943, 0.6986, 0.8948], ["Hf", 0.0034, 0.6452, 0.8146], ["Hf", 0.5426, 0.6823, 0.7699], ["O", 0.7751, 0.1147, 0.7884], ["Hf", 0.4077, 0.2923, 0.8729], ["O", 0.3513, 0.8953, 0.8526], ["Hf", 0.5186, 0.1874, 0.7028], ["O", 0.1301, 0.8108, 0.959], ["O", 0.8424, 0.1719, 0.9564], ["Al", 0.5404, 0.7148, 0.8728], ["N", 0.6327, 0.8252, 0.6784], ["Al", 0.9704, 0.8376, 0.6954], ["O", 0.17, 0.6425, 0.8357], ["O", 0.5115, 0.5878, 0.902], ["O", 0.0048, 0.0372, 0.7734], ["Al", 0.8501, 0.0202, 0.9421], ["O", 0.8036, 0.637, 0.9594], ["O", 0.5407, 0.8561, 0.7818], ["Hf", 0.4846, 0.1501, 0.9321], ["Al", 0.3201, 0.3257, 0.6926], ["Hf", 0.1002, 0.5301, 0.8742], ["N", 0.6087, 0.4621, 0.8565], ["Hf", 0.2446, 0.9139, 0.7586], ["O", 0.296, 0.7001, 0.6765], ["Hf", 0.8374, 0.3358, 0.9348], ["O", 0.5518, 0.3638, 0.7246], ["O", 0.0939, 0.7937, 0.6758], ["N", 0.9978, 0.0196, 0.9587], ["O", 0.8477, 0.8641, 0.7224], ["O", 0.8093, 0.4886, 0.91], ["Hf", 0.118, 0.049, 0.8147], ["N", 0.4241, 0.0103, 0.733], ["Hf", 0.328, 0.4858, 0.929], ["Hf", 0.9568, 0.1944, 0.8687], ["O", 0.2558, 0.3091, 0.9011], ["O", 0.6615, 0.3022, 0.9592], ["Hf", 0.6955, 0.6172, 0.8265], ["O", 0.6157, 0.288, 0.7834], ["O", 0.897, 0.7145, 0.8439], ["O", 0.2509, 0.7287, 0.7327], ["O", 0.2553, 0.5749, 0.902], ["O", 0.9013, 0.4757, 0.8479], ["Hf", 0.9204, 0.8697, 0.8725], ["O", 0.5765, 0.8601, 0.8962], ["N", 0.5211, 0.1882, 0.8539], ["O", 0.3261, 0.1506, 0.9588], ["O", 0.8132, 0.7278, 0.9059], ["O", 0.1918, 0.3225, 0.9564], ["N", 0.948, 0.0384, 0.8395], ["O", 0.0807, 0.4507, 0.7261], ["O", 0.8327, 0.1658, 0.6731], ["Hf", 0.607, 0.0695, 0.7637], ["O", 0.9802, 0.5045, 0.7835], ["Hf", 0.4887, 0.8516, 0.9367], ["O", 0.1302, 0.9509, 0.8519], ["Hf", 0.6296, 0.6552, 0.7003], ["O", 0.059, 0.8355, 0.7326], ["O", 0.6887, 0.6291, 0.7446], ["Hf", 0.4544, 0.8477, 0.7066], ["O", 0.9194, 0.1787, 0.7256], ["O", 0.9973, 0.4767, 0.6719], ["O", 0.4826, 0.6775, 0.727], ["O", 0.6695, 0.1985, 0.9044], ["O", 0.0658, 0.9127, 0.9086], ["Hf", 0.8064, 0.9999, 0.6985], ["Hf", 0.3765, 0.7908, 0.8173], ["O", 0.4921, 0.0052, 0.6761], ["Hf", 0.9774, 0.7077, 0.9308], ["O", 0.7045, 0.7731, 0.8539], ["Hf", 0.2337, 0.9077, 0.8861], ["O", 0.5359, 0.343, 0.9112], ["O", 0.4062, 0.6271, 0.8448], ["O", 0.4781, 0.4893, 0.6777], ["O", 0.1236, 0.3737, 0.8493], ["O", 0.5007, 0.5061, 0.9567], ["O", 0.9763, 0.5083, 0.9567], ["N", 0.4154, 0.9583, 0.9098], ["O", 0.3403, 0.6103, 0.7882], ["Hf", 0.0831, 0.2203, 0.7507], ["O", 0.1516, 0.365, 0.7834], ["Hf", 0.5554, 0.0258, 0.8715], ["Hf", 0.1661, 0.1318, 0.9322], ["O", 0.2496, 0.2686, 0.7288], ["O", 0.6894, 0.306, 0.6761], ["O", 0.6475, 0.9714, 0.7278]]}, "structure_after_r2scan": {"lattice_angstrom": [[9.567, 5.524, 0.0], [-9.567, 5.524, 0.0], [0.0, 0.0, 44.242]], "sites_fractional": [["Ga", 0.9982, 0.4962, 0.6309], ["Ga", 0.1575, 0.8296, 0.6342], ["Ga", 0.9987, 0.0015, 0.6335], ["Ga", 0.1659, 0.3329, 0.6346], ["Ga", 0.3279, 0.6699, 0.6355], ["Ga", 0.3342, 0.1675, 0.6354], ["Ga", 0.4942, 0.4979, 0.6342], ["Ga", 0.6594, 0.8313, 0.6356], ["Ga", 0.4993, 0.9998, 0.6343], ["Ga", 0.6708, 0.332, 0.6352], ["Ga", 0.8298, 0.6681, 0.6354], ["Ga", 0.831, 0.1662, 0.6315], ["N", 0.1629, 0.6674, 0.6191], ["N", 0.3284, 0.9975, 0.6214], ["N", 0.168, 0.1652, 0.6197], ["N", 0.3317, 0.5049, 0.6202], ["N", 0.4953, 0.8326, 0.6198], ["N", 0.5021, 0.3338, 0.6207], ["N", 0.6622, 0.6648, 0.6206], ["N", 0.8291, 0.9967, 0.6196], ["N", 0.6637, 0.1652, 0.6186], ["N", 0.8317, 0.5022, 0.6204], ["N", 0.9945, 0.8323, 0.6194], ["N", 0.0, 0.3305, 0.6182], ["Ga", 0.1672, 0.6674, 0.5753], ["Ga", 0.3326, 0.9998, 0.5763], ["Ga", 0.1671, 0.1664, 0.5758], ["Ga", 0.3332, 0.5012, 0.576], ["Ga", 0.4994, 0.833, 0.5759], ["Ga", 0.5005, 0.3334, 0.5761], ["Ga", 0.6661, 0.6666, 0.5762], ["Ga", 0.8325, 0.9989, 0.5756], ["Ga", 0.6659, 0.1664, 0.5751], ["Ga", 0.8323, 0.5005, 0.5758], ["Ga", 0.999, 0.833, 0.5755], ["Ga", 0.0007, 0.3326, 0.5748], ["N", 0.0, 0.5, 0.561], ["N", 0.1667, 0.8333, 0.561], ["N", 0.0, 0.0, 0.561], ["N", 0.1667, 0.3333, 0.561], ["N", 0.3333, 0.6667, 0.561], ["N", 0.3333, 0.1667, 0.561], ["N", 0.5, 0.5, 0.561], ["N", 0.6667, 0.8333, 0.561], ["N", 0.5, 0.0, 0.561], ["N", 0.6667, 0.3333, 0.561], ["N", 0.8333, 0.6667, 0.561], ["N", 0.8333, 0.1667, 0.561], ["Ga", 0.0, 0.5, 0.5168], ["Ga", 0.1667, 0.8333, 0.5168], ["Ga", 0.0, 0.0, 0.5168], ["Ga", 0.1667, 0.3333, 0.5168], ["Ga", 0.3333, 0.6667, 0.5168], ["Ga", 0.3333, 0.1667, 0.5168], ["Ga", 0.5, 0.5, 0.5168], ["Ga", 0.6667, 0.8333, 0.5168], ["Ga", 0.5, 0.0, 0.5168], ["Ga", 0.6667, 0.3333, 0.5168], ["Ga", 0.8333, 0.6667, 0.5168], ["Ga", 0.8333, 0.1667, 0.5168], ["N", 0.1667, 0.6667, 0.5023], ["N", 0.3333, 1.0, 0.5023], ["N", 0.1667, 0.1667, 0.5023], ["N", 0.3333, 0.5, 0.5023], ["N", 0.5, 0.8333, 0.5023], ["N", 0.5, 0.3333, 0.5023], ["N", 0.6667, 0.6667, 0.5023], ["N", 0.8333, 1.0, 0.5023], ["N", 0.6667, 0.1667, 0.5023], ["N", 0.8333, 0.5, 0.5023], ["N", 0.0, 0.8333, 0.5023], ["N", 1.0, 0.3333, 0.5023], ["Ga", 0.1667, 0.6667, 0.4581], ["Ga", 0.3333, 1.0, 0.4581], ["Ga", 0.1667, 0.1667, 0.4581], ["Ga", 0.3333, 0.5, 0.4581], ["Ga", 0.5, 0.8333, 0.4581], ["Ga", 0.5, 0.3333, 0.4581], ["Ga", 0.6667, 0.6667, 0.4581], ["Ga", 0.8333, 1.0, 0.4581], ["Ga", 0.6667, 0.1667, 0.4581], ["Ga", 0.8333, 0.5, 0.4581], ["Ga", 0.0, 0.8333, 0.4581], ["Ga", 1.0, 0.3333, 0.4581], ["N", 0.0, 0.5, 0.4436], ["N", 0.1667, 0.8333, 0.4436], ["N", 0.0, 0.0, 0.4436], ["N", 0.1667, 0.3333, 0.4436], ["N", 0.3333, 0.6667, 0.4436], ["N", 0.3333, 0.1667, 0.4436], ["N", 0.5, 0.5, 0.4436], ["N", 0.6667, 0.8333, 0.4436], ["N", 0.5, 0.0, 0.4436], ["N", 0.6667, 0.3333, 0.4436], ["N", 0.8333, 0.6667, 0.4436], ["N", 0.8333, 0.1667, 0.4436], ["Ga", 0.0, 0.5, 0.3994], ["Ga", 0.1667, 0.8333, 0.3994], ["Ga", 0.0, 0.0, 0.3994], ["Ga", 0.1667, 0.3333, 0.3994], ["Ga", 0.3333, 0.6667, 0.3994], ["Ga", 0.3333, 0.1667, 0.3994], ["Ga", 0.5, 0.5, 0.3994], ["Ga", 0.6667, 0.8333, 0.3994], ["Ga", 0.5, 0.0, 0.3994], ["Ga", 0.6667, 0.3333, 0.3994], ["Ga", 0.8333, 0.6667, 0.3994], ["Ga", 0.8333, 0.1667, 0.3994], ["N", 0.1667, 0.6667, 0.3849], ["N", 0.3333, 1.0, 0.3849], ["N", 0.1667, 0.1667, 0.3849], ["N", 0.3333, 0.5, 0.3849], ["N", 0.5, 0.8333, 0.3849], ["N", 0.5, 0.3333, 0.3849], ["N", 0.6667, 0.6667, 0.3849], ["N", 0.8333, 1.0, 0.3849], ["N", 0.6667, 0.1667, 0.3849], ["N", 0.8333, 0.5, 0.3849], ["N", 0.0, 0.8333, 0.3849], ["N", 1.0, 0.3333, 0.3849], ["H", 0.3333, 1.0, 0.3619], ["H", 0.1667, 0.1667, 0.3619], ["H", 0.3333, 0.5, 0.3619], ["H", 0.5, 0.8333, 0.3619], ["H", 0.6667, 0.6667, 0.3619], ["H", 0.6667, 0.1667, 0.3619], ["H", 0.8333, 0.5, 0.3619], ["H", 0.0, 0.8333, 0.3619], ["H", 1.0, 0.3333, 0.3619], ["Ga", 0.0038, 0.505, 0.999], ["Ga", 0.1663, 0.8329, 0.9995], ["Ga", 0.0042, 0.0006, 0.9999], ["Ga", 0.1706, 0.3299, 0.9983], ["Ga", 0.3379, 0.6662, 0.9999], ["Ga", 0.3347, 0.166, 0.0011], ["Ga", 0.5035, 0.5017, 0.9988], ["Ga", 0.6731, 0.8406, 0.9989], ["Ga", 0.5045, 0.0038, 0.0036], ["Ga", 0.6707, 0.3332, 0.0007], ["Ga", 0.8334, 0.6659, 0.0007], ["Ga", 0.8377, 0.1684, 0.0001], ["N", 0.1719, 0.6675, 0.0138], ["N", 0.3336, 0.999, 0.015], ["N", 0.171, 0.168, 0.0153], ["N", 0.3357, 0.4988, 0.0137], ["N", 0.5038, 0.8338, 0.0143], ["N", 0.5036, 0.335, 0.0138], ["N", 0.6676, 0.6709, 0.0135], ["N", 0.8363, 0.0028, 0.0149], ["N", 0.6734, 0.1694, 0.0158], ["N", 0.8357, 0.5002, 0.0149], ["N", 0.9998, 0.8319, 0.015], ["N", 0.0058, 0.3366, 0.0129], ["Ga", 0.1672, 0.6667, 0.0582], ["Ga", 0.3323, 0.9995, 0.059], ["Ga", 0.1669, 0.167, 0.0588], ["Ga", 0.3333, 0.4993, 0.058], ["Ga", 0.5007, 0.8326, 0.0587], ["Ga", 0.5004, 0.3338, 0.0583], ["Ga", 0.6667, 0.6675, 0.0581], ["Ga", 0.8336, 0.0002, 0.0586], ["Ga", 0.6684, 0.1676, 0.0593], ["Ga", 0.8339, 0.5001, 0.0587], ["Ga", 0.9998, 0.8333, 0.0586], ["Ga", 0.0012, 0.3341, 0.0578], ["N", 0.0, 0.5, 0.0732], ["N", 0.1667, 0.8333, 0.0732], ["N", 0.0, 0.0, 0.0732], ["N", 0.1667, 0.3333, 0.0732], ["N", 0.3333, 0.6667, 0.0732], ["N", 0.3333, 0.1667, 0.0732], ["N", 0.5, 0.5, 0.0732], ["N", 0.6667, 0.8333, 0.0732], ["N", 0.5, 0.0, 0.0732], ["N", 0.6667, 0.3333, 0.0732], ["N", 0.8333, 0.6667, 0.0732], ["N", 0.8333, 0.1667, 0.0732], ["Ga", 0.0, 0.5, 0.1174], ["Ga", 0.1667, 0.8333, 0.1174], ["Ga", 0.0, 0.0, 0.1174], ["Ga", 0.1667, 0.3333, 0.1174], ["Ga", 0.3333, 0.6667, 0.1174], ["Ga", 0.3333, 0.1667, 0.1174], ["Ga", 0.5, 0.5, 0.1174], ["Ga", 0.6667, 0.8333, 0.1174], ["Ga", 0.5, 0.0, 0.1174], ["Ga", 0.6667, 0.3333, 0.1174], ["Ga", 0.8333, 0.6667, 0.1174], ["Ga", 0.8333, 0.1667, 0.1174], ["N", 0.1667, 0.6667, 0.1319], ["N", 0.3333, 1.0, 0.1319], ["N", 0.1667, 0.1667, 0.1319], ["N", 0.3333, 0.5, 0.1319], ["N", 0.5, 0.8333, 0.1319], ["N", 0.5, 0.3333, 0.1319], ["N", 0.6667, 0.6667, 0.1319], ["N", 0.8333, 1.0, 0.1319], ["N", 0.6667, 0.1667, 0.1319], ["N", 0.8333, 0.5, 0.1319], ["N", 0.0, 0.8333, 0.1319], ["N", 1.0, 0.3333, 0.1319], ["Ga", 0.1667, 0.6667, 0.1761], ["Ga", 0.3333, 1.0, 0.1761], ["Ga", 0.1667, 0.1667, 0.1761], ["Ga", 0.3333, 0.5, 0.1761], ["Ga", 0.5, 0.8333, 0.1761], ["Ga", 0.5, 0.3333, 0.1761], ["Ga", 0.6667, 0.6667, 0.1761], ["Ga", 0.8333, 1.0, 0.1761], ["Ga", 0.6667, 0.1667, 0.1761], ["Ga", 0.8333, 0.5, 0.1761], ["Ga", 0.0, 0.8333, 0.1761], ["Ga", 1.0, 0.3333, 0.1761], ["N", 0.0, 0.5, 0.1906], ["N", 0.1667, 0.8333, 0.1906], ["N", 0.0, 0.0, 0.1906], ["N", 0.1667, 0.3333, 0.1906], ["N", 0.3333, 0.6667, 0.1906], ["N", 0.3333, 0.1667, 0.1906], ["N", 0.5, 0.5, 0.1906], ["N", 0.6667, 0.8333, 0.1906], ["N", 0.5, 0.0, 0.1906], ["N", 0.6667, 0.3333, 0.1906], ["N", 0.8333, 0.6667, 0.1906], ["N", 0.8333, 0.1667, 0.1906], ["Ga", 0.0, 0.5, 0.2348], ["Ga", 0.1667, 0.8333, 0.2348], ["Ga", 0.0, 0.0, 0.2348], ["Ga", 0.1667, 0.3333, 0.2348], ["Ga", 0.3333, 0.6667, 0.2348], ["Ga", 0.3333, 0.1667, 0.2348], ["Ga", 0.5, 0.5, 0.2348], ["Ga", 0.6667, 0.8333, 0.2348], ["Ga", 0.5, 0.0, 0.2348], ["Ga", 0.6667, 0.3333, 0.2348], ["Ga", 0.8333, 0.6667, 0.2348], ["Ga", 0.8333, 0.1667, 0.2348], ["N", 0.1667, 0.6667, 0.2493], ["N", 0.3333, 1.0, 0.2493], ["N", 0.1667, 0.1667, 0.2493], ["N", 0.3333, 0.5, 0.2493], ["N", 0.5, 0.8333, 0.2493], ["N", 0.5, 0.3333, 0.2493], ["N", 0.6667, 0.6667, 0.2493], ["N", 0.8333, 1.0, 0.2493], ["N", 0.6667, 0.1667, 0.2493], ["N", 0.8333, 0.5, 0.2493], ["N", 0.0, 0.8333, 0.2493], ["N", 1.0, 0.3333, 0.2493], ["H", 0.3333, 1.0, 0.2723], ["H", 0.1667, 0.1667, 0.2723], ["H", 0.3333, 0.5, 0.2723], ["H", 0.5, 0.8333, 0.2723], ["H", 0.6667, 0.6667, 0.2723], ["H", 0.6667, 0.1667, 0.2723], ["H", 0.8333, 0.5, 0.2723], ["H", 0.0, 0.8333, 0.2723], ["H", 1.0, 0.3333, 0.2723], ["Hf", 0.1116, 0.6436, 0.7001], ["Hf", 0.9041, 0.8142, 0.7644], ["O", 0.9693, 0.354, 0.8975], ["O", 0.7538, 0.8115, 0.7927], ["Hf", 0.665, 0.5522, 0.9245], ["O", 0.982, 0.984, 0.6753], ["Hf", 0.7699, 0.9857, 0.8182], ["Hf", 0.734, 0.3781, 0.8701], ["Hf", 0.1711, 0.5595, 0.7652], ["O", 0.461, 0.0149, 0.7967], ["O", 0.936, 0.0664, 0.9039], ["O", 0.825, 0.6086, 0.7889], ["O", 0.1923, 0.3271, 0.6741], ["O", 0.287, 0.0922, 0.7824], ["O", 0.371, 0.6712, 0.9576], ["O", 0.322, 0.1189, 0.9004], ["Hf", 0.8895, 0.3295, 0.7043], ["O", 0.5259, 0.5337, 0.8001], ["O", 0.785, 0.1424, 0.8542], ["O", 0.5147, 0.0135, 0.9622], ["O", 0.6872, 0.8872, 0.9558], ["O", 0.9004, 0.5245, 0.7218], ["O", 0.3716, 0.1984, 0.6778], ["O", 0.7178, 0.2503, 0.7326], ["Hf", 0.3086, 0.4482, 0.8201], ["O", 0.2268, 0.7628, 0.7871], ["Hf", 0.4692, 0.1956, 0.8089], ["O", 0.584, 0.9099, 0.8381], ["Hf", 0.7317, 0.4507, 0.7507], ["O", 0.0599, 0.8514, 0.7942], ["N", 0.3188, 0.2635, 0.8293], ["O", 0.8189, 0.6893, 0.678], ["O", 0.1057, 0.7034, 0.895], ["Hf", 0.0188, 0.6533, 0.8146], ["Hf", 0.5551, 0.6879, 0.7702], ["O", 0.7906, 0.1202, 0.788], ["Hf", 0.4197, 0.2962, 0.8727], ["O", 0.3642, 0.9024, 0.8523], ["Hf", 0.5298, 0.1912, 0.7029], ["O", 0.1373, 0.8125, 0.9592], ["O", 0.8487, 0.1741, 0.9566], ["Al", 0.5546, 0.7208, 0.8732], ["N", 0.6403, 0.8265, 0.6786], ["Al", 0.978, 0.84, 0.6955], ["O", 0.1836, 0.6492, 0.836], ["O", 0.5227, 0.5943, 0.9024], ["O", 0.0176, 0.0446, 0.7738], ["Al", 0.8597, 0.0241, 0.9423], ["O", 0.8131, 0.6402, 0.9593], ["O", 0.5521, 0.8618, 0.7814], ["Hf", 0.493, 0.1542, 0.9319], ["Al", 0.3283, 0.3269, 0.6928], ["Hf", 0.1131, 0.5366, 0.8743], ["N", 0.6231, 0.4702, 0.857], ["Hf", 0.2564, 0.9193, 0.7588], ["O", 0.3043, 0.7043, 0.6765], ["Hf", 0.8458, 0.3385, 0.9346], ["O", 0.5643, 0.3692, 0.7243], ["O", 0.1004, 0.7958, 0.6757], ["N", 0.0064, 0.0212, 0.9588], ["O", 0.8581, 0.8673, 0.7226], ["O", 0.8202, 0.4938, 0.9103], ["Hf", 0.1333, 0.0568, 0.8149], ["N", 0.437, 0.0137, 0.7331], ["Hf", 0.3381, 0.4895, 0.9289], ["Hf", 0.9728, 0.2019, 0.8689], ["O", 0.2667, 0.3139, 0.901], ["O", 0.6695, 0.3057, 0.9592], ["Hf", 0.7088, 0.6241, 0.8265], ["O", 0.6323, 0.2955, 0.7831], ["O", 0.9102, 0.7223, 0.8435], ["O", 0.2597, 0.7331, 0.7328], ["O", 0.2692, 0.5833, 0.9022], ["O", 0.9154, 0.4852, 0.8478], ["Hf", 0.9337, 0.8757, 0.8721], ["O", 0.5897, 0.867, 0.896], ["N", 0.5335, 0.1953, 0.8535], ["O", 0.3326, 0.1526, 0.9586], ["O", 0.8237, 0.7329, 0.9057], ["O", 0.2006, 0.3265, 0.9566], ["N", 0.9627, 0.0445, 0.8398], ["O", 0.0909, 0.4536, 0.7268], ["O", 0.8406, 0.1671, 0.6731], ["Hf", 0.6211, 0.0741, 0.7637], ["O", 0.9956, 0.5143, 0.7832], ["Hf", 0.4967, 0.8543, 0.9361], ["O", 0.1434, 0.9566, 0.8516], ["Hf", 0.6362, 0.655, 0.7006], ["O", 0.07, 0.8398, 0.7323], ["O", 0.6996, 0.633, 0.7447], ["Hf", 0.4638, 0.8514, 0.7068], ["O", 0.9306, 0.1811, 0.7254], ["O", 0.0092, 0.4802, 0.6721], ["O", 0.4934, 0.681, 0.7273], ["O", 0.6791, 0.2042, 0.9042], ["O", 0.0774, 0.9175, 0.9084], ["Hf", 0.8157, 0.0017, 0.6987], ["Hf", 0.3912, 0.7984, 0.8175], ["O", 0.502, 0.0087, 0.676], ["Hf", 0.9866, 0.7139, 0.9304], ["O", 0.7177, 0.7811, 0.8538], ["Hf", 0.2457, 0.9116, 0.8858], ["O", 0.5459, 0.3476, 0.9111], ["O", 0.4215, 0.6354, 0.8451], ["O", 0.4855, 0.4905, 0.6777], ["O", 0.1379, 0.3813, 0.8497], ["O", 0.5094, 0.5088, 0.9567], ["O", 0.9844, 0.5065, 0.9573], ["N", 0.4273, 0.9639, 0.9094], ["O", 0.3544, 0.6166, 0.7886], ["Hf", 0.0935, 0.2276, 0.7511], ["O", 0.1646, 0.3722, 0.7838], ["Hf", 0.5682, 0.0329, 0.8711], ["Hf", 0.173, 0.1338, 0.9316], ["O", 0.26, 0.2739, 0.7292], ["O", 0.6987, 0.3097, 0.6758], ["O", 0.6582, 0.9744, 0.7278]]}, "definitions": "The barrier for holes is the channel's valence edge less the insulator's, and that for electrons is the insulator's conduction edge less the channel's. By our own rule, the glass's valence edge passes over one filled level for every 20 anions, which in oxides usually puts it 0.2 to 0.7 eV under the highest, and with nitrogen can put it further. Its conduction edge passes over up to as many empty levels that are spread over fewer than ten atoms.", "run_times": ["r²SCAN and HSE06 on the channel's crystal (4 atoms): 11 s on 16 vCPUs (Intel Xeon).", "melt, quench and vibrations of the glass with PET-MAD, 6 runs (103 atoms): 1,560 to 2,195 s each on 4 vCPUs (AMD EPYC).", "r²SCAN relaxation of the glass in the DFT code, 6 runs (103 atoms): 261 to 811 s each on 16 vCPUs (Intel Xeon).", "levels of the glass in the DFT code, once with HSE06 and twice with dielectric-dependent PBE0, 6 runs (103 atoms): 676 to 2,539 s each on 16 vCPUs (Intel Xeon).", "melt and quench of the insulator on the channel with PET-MAD, 10 runs (285 atoms): 1,154 to 3,133 s each on 16 vCPUs (AMD EPYC).", "r²SCAN relaxation of the stack in the DFT code, 10 runs (375 atoms): 382 to 754 s each on 16 vCPUs (Intel Xeon)."]}